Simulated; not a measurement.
{"formula": "Li3Y3PaS8", "space_group": "R-3m", "property": "effective masses", "method": {"name": "r²SCAN without spin–orbit coupling or phonons, as the bare bands' conductivity masses, averaged over each edge's carriers at 300 K", "program": "The DFT code and BoltzTraP2 26.3.1", "known_error": "We have no test on magnets or on bands as narrow as its holes', whose masses depend strongly on the functional, and whose real carriers often hop as small polarons."}, "notes": ["A carrier's mass is the harmonic mean over directions.", "The distance to the next band is the least at one k-point, among the states within 0.1 eV of the edge.", "A density-of-states mass is that of one band with both spins which would hold as many carriers.", "The moments are held in their order, which a real crystal may have lost at 300 K. Another order, even of nearly the same energy, can halve or double a heavy mass.", "Values are capped at 50 mₑ. A heavier mass is only rough, and the interpolation's noise can make it far too light.", "In reality an actinide's 5f bands are much changed by spin–orbit coupling and by correlation, which are left out, so the figures for any edge that is made of them are only a rough guide.", "Coordinates of k are in the reciprocal axes of the conventional cell.", "The remaining notes are on the crystal's structure and ground state.", "Few compounds of Pa have been made, so a missing competing phase is likelier than usual.", "A partly filled 5f shell has several states in r²SCAN, and a calculation can end in one that is up to 0.1 eV per atom above the lowest, with another gap and another ranking of the magnetic orders.", "r²SCAN puts the filled 5f levels of protactinium too high and the empty ones too low, so the real gap may be much wider than r²SCAN's.", "The ground state's two gaps alone don't show whether spin–orbit coupling has inverted the bands.", "With spin–orbit coupling a gap in r²SCAN is usually too narrow, unless the bands are inverted, so it needn't be nearer the real one than the gap without.", "r²SCAN can choose the wrong magnetic order, or give one to a crystal that really has none."], "caution": "Some of these results are doubtful; see the notes after them.", "structure": {"cell": {"a": 7.916, "c": 18.486}, "sites": [["Li", "9d", 0.5, 0, 0.5], ["Y", "9e", 0.5, 0, 0], ["Pa", "3a", 0, 0, 0], ["S", "6c", 0, 0, 0.2508], ["S", "18h", 0.1651, 0.8349, 0.0816]], "relaxed_in": "r²SCAN", "starting_structure": "a calculated one from the Alexandria database"}, "values": {"electron_mass_mₑ": 0.74, "electron_density_of_states_mass_mₑ": 0.5, "effective_density_of_conduction_states_at_300_K_per_cm3": 8.9e+18, "conduction_bottom_at": "Γ", "distance_to_the_next_conduction_band_of_its_spin_eV": 0.04, "distance_to_the_conduction_bottom_of_the_other_spin_eV": 0.09, "hole_mass_mₑ": 32, "hole_masses_by_direction_mₑ": {"in the ab plane": 26, "along c": "over 50"}, "hole_density_of_states_mass_mₑ": 8.8, "effective_density_of_valence_states_at_300_K_per_cm3": 6.5e+20, "valence_top_at": "zone-boundary point k = (0, 0, 1.5)", "distance_to_the_next_valence_band_of_its_spin_eV": 2.25, "distance_to_the_valence_top_of_the_other_spin_eV": 2.25}, "ground_state": {"method": "r²SCAN", "program": "dft", "energy_above_hull_meV_per_atom": 30, "magnetic_order": "ferromagnetic", "kind_of_order_is_decided_in_this_method": false}, "notes_on_the_results": {"notes": ["Spin–orbit coupling, which is left out, takes much of r²SCAN's gap, so the real masses may be far from these, and even several times lighter.", "Holes, whose edge lies at the zone-boundary point k = (0, 0, 1.5): 25.6 mₑ in the ab plane and 61 along c, with a harmonic mean of 31.8. Their density-of-states mass, that of one band with both spins which would hold as many carriers as all their valleys do, is 8.77 mₑ. At the edge's own wavevector, the next band of its spin lies 2.47 eV lower. Among the states within 0.1 eV of the edge, that vertical distance falls to about 2.25 eV. The other spin's edge lies about 2.25 eV lower.", "The gap of these bands, 0.27 eV, is well under HSE06's, 1.47, so their edges may be other states than the real ones, or have other shapes.", "The remaining notes are on the crystal's structure and ground state.", "The ground state's moments on protactinium are the spins alone, without the orbital moments that spin–orbit coupling brings. The real moments on protactinium, and their order, may be quite different, or they may vanish.", "The magnetic order is undecided, since the lowest states are too close to rank with confidence. The spins lie 7.7 Å or more apart and hardly couple, so they would be paramagnetic at all but the lowest temperatures.", "The gap depends on the order: in r²SCAN and on the same k-points, another state, with opposed spins and no net moment, has a gap that is 0.07 eV wider."]}, "run_times": {"this_property": ["r²SCAN single point with band energies, 5 runs (15 atoms, 128 k-points, spin-polarised): from 12 s (bands at 28 k-points) to 65 s (bands at 320 k-points) on 16 vCPUs (Intel Xeon), summing to 2.7 min.", "BoltzTraP2, band interpolation and Boltzmann transport (15 atoms, 7 bands, 129 irreducible k-points): 3 s on 4 vCPUs (AMD EPYC).", "Together these used 44 vCPU-minutes."]}}